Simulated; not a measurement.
{"formula": "Ba3Ag4As4", "space_group": "Immm", "property": "orbital make-up of the electronic states", "method": {"name": "r²SCAN+rVV10, with Löwdin's projections of the states", "program": "our DFT code", "known_error": "In our tests on 61 crystals, our DFT code and VASP agreed within 0.05 eV on a centre and 1 point on a share nine times in ten, but another choice of orbitals often changes a share by 10 to 60% of itself, and typically moves a centre by 0.1 eV, or by 0.3 for an early metal's d and 0.7 for a metal's p."}, "notes": ["Our DFT code projects the states on free atoms' orbitals, made orthogonal by Löwdin's method, and our own script averages over energy, so counts and shares are approximate.", "A shell's centre is the mean energy of the middle 80% of its filled states, over all its element's atoms, and its marks are the means around their 10% and 90% points. Its count includes its share of the bonds, so a formally empty shell has one too.", "Energies are from the Fermi level, and states are counted down to −12 eV, or −17 for Ba 5p, As 4s and As 4p. A shell may have gaps between its marks, so its centre is a mean and needn't be a level. Weight in a distant band can pull a mark far out, and the centre too.", "Densities of states are of both spins, and are converged to about 5%, except beside narrow peaks and in dips. Those at the Fermi level are averaged over about 0.1 eV, so beside a steep edge they take in its tail.", "The rest of the states lies in shells that aren't named, such as most elements' outer s, or in no orbital, as between the atoms. Most metals' empty p shells aren't projected on, so their neighbours' counts and shares take in part of that weight.", "The empty d shell of Ba is projected on for the shares, and not for the counts.", "The d shell of Ba is wide enough to take in part of the neighbours' states, so its weight at the Fermi level can be too high.", "These states are calculated without spin–orbit coupling, which would split Ba 5p."], "structure": {"cell": {"a": 4.824, "b": 7.205, "c": 15.449}, "sites": [["Ba", "2a", 0, 0, 0], ["Ba", "4j", 0.5, 0, 0.3676], ["Ag", "8l", 0, 0.3085, 0.3335], ["As", "4h", 0, 0.1748, 0.5], ["As", "4i", 0, 0, 0.2166]], "relaxed_in": "r²SCAN+rVV10", "starting_structure": "a calculated one from the Open Quantum Materials Database"}, "values": {"filled_shells": {"Ba 5p": {"electrons_per_atom": 6.0, "centre_eV": -13.57, "lower_mark_eV": -14.0, "upper_mark_eV": -12.5}, "Ag 4d": {"electrons_per_atom": 9.9, "centre_eV": -4.74, "lower_mark_eV": -5.4, "upper_mark_eV": -3.6}, "As 4s": {"electrons_per_atom": 1.8, "centre_eV": -10.6, "lower_mark_eV": -12.5, "upper_mark_eV": -7.1}, "As 4p": {"electrons_per_atom": 4.4, "centre_eV": -2.54, "lower_mark_eV": -5.6, "upper_mark_eV": -0.9}}, "states_at_the_fermi_level_per_eV_per_atom": 0.12, "mean_states_per_eV_per_atom_in_ranges_from_the_fermi_level": {"−1.5 to 0 eV": 0.45, "−0.3 to 0 eV": 0.14, "0 to 0.3 eV": 0.09, "0 to 1.5 eV": 0.19}, "shares_at_the_fermi_level_percent": {"As 4p": 54, "Ba 5d": 26, "Ag 4d": 9, "As 4s": 4, "the rest": 8}, "states_at_the_fermi_level_per_eV_per_atom_of_its_element": {"Ba 5d": 0.11, "Ag 4d": 0.029, "As 4s": 0.012, "As 4p": 0.17}}, "ground_state": {"method": "r²SCAN+rVV10", "program": "our DFT code", "energy_above_hull_meV_per_atom": 33, "magnetic_order": "none"}, "notes_on_the_results": {"notes": ["Within 1.5 eV of the Fermi level the density of states, per eV and atom and averaged over about 0.1 eV, is highest (0.95) at −1.20 eV. It stays above half of that from −2.12 to −0.93 eV, which reaches beyond those 1.5 eV. Within 1.5 eV of the Fermi level it is lowest (0.067) at +0.40 eV."]}, "run_times": {"this_property": ["Our DFT code, r²SCAN+rVV10 single point with density of states, 2 runs (11 atoms, 8×8×8 k-mesh, 14×14×14 k-mesh for the density of states): 59 to 63 s each on 16 vCPUs (AMD EPYC).", "Of these, the runs added for the analysis of the shells (methods run: r²SCAN+rVV10) used 17 vCPU-minutes.", "Of these, the runs added for the analysis of the Fermi level (methods run: r²SCAN+rVV10) used 16 vCPU-minutes.", "A calculation may also rest on runs that weren't added for it."]}}